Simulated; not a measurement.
{"formula": "KVP2O7", "space_group": "P2_1/c", "property": "band gap", "method": {"name": "HSE06, without phonons or spin–orbit coupling", "program": "dft", "known_error": "In our tests on seven magnetic oxides of Ti or V, HSE06's gap was 0.9 to 2.2 eV wider than the measured one."}, "notes": ["Excitations within a partly filled d shell can absorb light far below this gap.", "The remaining notes are on the crystal's structure and ground state.", "r²SCAN+U can choose the wrong magnetic order, or give one to a crystal that really has none."], "caution": "The crystal's structure or ground state is in some doubt; see the notes after the results.", "values": {"band_gap_eV": 3.23, "gap_type": "direct", "valence_top_at": "Γ", "conduction_bottom_at": "Γ", "least_direct_gap_eV": 3.23, "sizes_of_the_largest_moments_within_atomic_spheres_μB": {"V": 1.53}}, "structure": {"cell": {"a": 7.369, "b": 10.094, "c": 8.204, "beta": 106.66}, "sites": [["K", "4e", 0.1746, 0.1755, 0.0527], ["V", "4e", 0.2355, 0.5998, 0.2622], ["P", "4e", 0.1366, 0.5977, 0.8316], ["P", "4e", 0.445, 0.6384, 0.6928], ["O", "4e", 0.0058, 0.0029, 0.2204], ["O", "4e", 0.0846, 0.7367, 0.7583], ["O", "4e", 0.1426, 0.592, 0.0157], ["O", "4e", 0.3191, 0.607, 0.5157], ["O", "4e", 0.346, 0.5639, 0.8201], ["O", "4e", 0.3581, 0.0784, 0.7701], ["O", "4e", 0.4597, 0.7161, 0.2416]], "relaxed_in": "r²SCAN+U (U = 1 eV on V)", "starting_structure": "a measured one from the Crystallography Open Database"}, "ground_state": {"method": "r²SCAN+U", "program": "dft", "energy_above_hull_meV_per_atom": 0, "band_gap_eV": 1.53, "magnetic_order": "ferromagnetic", "kind_of_order_is_decided_in_this_method": false}, "notes_on_the_results": {"notes": ["Both edges belong to the majority spin.", "The remaining notes are on the crystal's structure and ground state.", "The magnetic order is undecided, since the lowest states are too close to rank with confidence.", "The gap depends on the order: in r²SCAN+U and on the same k-points, another state, with opposed spins and no net moment, has a gap that is 0.06 eV wider."]}, "run_times": {"this_property": ["HSE06 single point with band energies (44 atoms, 12 k-points, bands at 7 k-points, spin-polarised): 1.8 min on 16 vCPUs (AMD EPYC)."]}}